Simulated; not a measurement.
{"formula": "Y2InGe", "space_group": "P2_1/m", "property": "electric field gradients and quadrupole couplings", "method": {"name": "r²SCAN", "program": "dft", "known_error": "In our tests on 74 crystals, 83 quadrupole couplings of various elements lay typically 10% from the measured ones, and within 25% four times in five, though small ones can be far off."}, "notes": ["The gradients are for atoms at rest. Vzz is the tensor's principal value of largest size. A coupling is the size of eQVzz/h, for the isotope's tabulated quadrupole moment Q (Stone, IAEA, INDC(NDS)-0833, 2021). A site's number counts its element's sites in the structure's order.", "Spin–orbit coupling is left out, which can move the gradients at and beside In. In our tests it moved some heavy elements' by next to nothing, and Bi's in Bi₂Se₃ by over half."], "caution": "Some of these results are doubtful; see the notes after them.", "values": {"sites": {"Y1": {"Vzz_1e21_V_per_m2": 1.91, "asymmetry": 0.88}, "Y2": {"Vzz_1e21_V_per_m2": 2.28, "asymmetry": 0.91}, "In": {"Vzz_1e21_V_per_m2": -14.0, "asymmetry": 0.76, "Vzz_axis": "at 87° to its shortest bond (to Ge)", "isotope": "115In", "quadrupole_coupling_size_MHz": 261, "highest_NQR_line_MHz": 41.4}, "Ge": {"Vzz_1e21_V_per_m2": 4.59, "asymmetry": 0.96, "isotope": "73Ge", "quadrupole_coupling_size_MHz": 21.8, "highest_NQR_line_MHz": 3.34}}}, "structure": {"cell": {"a": 6.008, "b": 4.096, "c": 8.688, "beta": 107.62}, "sites": [["Y", "2e", 0.1906, 0.25, 0.4192], ["Y", "2e", 0.7216, 0.25, 0.9397], ["In", "2e", 0.6225, 0.25, 0.2922], ["Ge", "2e", 0.1228, 0.25, 0.7957]], "relaxed_in": "r²SCAN", "starting_structure": "a calculated one from the Alexandria database"}, "ground_state": {"method": "r²SCAN", "program": "dft", "energy_above_hull_meV_per_atom": 49, "magnetic_order": "none"}, "notes_on_the_results": {"notes": ["By Löwdin's projections, In's p orbital along the axis of Vzz holds 1.00 electrons, and the two across it 0.74 each on average. These counts move charge from anions to cations, so they compare only between sites with like neighbours, and to about 0.03 electron. In our tests such counts followed large changes of a gradient, but not always those of about 10%.", "At Y1, Y2 and Ge, a coarser mesh of k-points may change the gradient by up to a quarter, or by 0.04 × 10²¹ V/m² where it is small.", "Where the asymmetry is near 1, Vzz's sign and axis say little."]}, "run_times": {"this_property": ["r²SCAN single point with electric field gradients, 2 runs (8 atoms): 16 s (968 k-points) and 27 s (1,950 k-points) on 16 vCPUs (AMD EPYC).", "r²SCAN single point (8 atoms, 420 k-points): 13 s on 16 vCPUs (AMD EPYC).", "Together these used 15 vCPU-minutes."]}}